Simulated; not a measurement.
{"formula": "Sc5Bi2", "space_group": "Cmcm", "property": "orbital make-up of the electronic states", "method": {"name": "r²SCAN, with Löwdin's projections of the states", "program": "our DFT code", "known_error": "In our tests on 61 crystals, our DFT code and VASP agreed within 0.05 eV on a centre and 1 point on a share nine times in ten, but another choice of orbitals often changes a share by 10 to 60% of itself, and typically moves a centre by 0.1 eV, or by 0.3 for an early metal's d and 0.7 for a metal's p."}, "notes": ["Our DFT code projects the states on free atoms' orbitals, made orthogonal by Löwdin's method, and our own script averages over energy, so counts and shares are approximate.", "A shell's centre is the mean energy of the middle 80% of its filled states, over all its element's atoms, and its marks are the means around their 10% and 90% points. Its count includes its share of the bonds, so a formally empty shell has one too.", "Energies are from the Fermi level, and states are counted down to −17 eV. A shell may have gaps between its marks, so its centre is a mean and needn't be a level. Weight in a distant band can pull a mark far out, and the centre too.", "Densities of states are of both spins, and are converged to about 5%, except beside narrow peaks and in dips. Those at the Fermi level are averaged over about 0.1 eV, so beside a steep edge they take in its tail.", "The rest of the states lies in shells that aren't named, such as most elements' outer s, or in no orbital, as between the atoms. Most metals' empty p shells aren't projected on, so their neighbours' counts and shares take in part of that weight.", "The d shell of Sc is wide enough to take in part of the neighbours' states, so its weight in the filled states and at the Fermi level can be too high.", "These states are calculated without spin–orbit coupling, which would split Bi 6p."], "caution": "The crystal's structure or ground state is in some doubt; see the notes after the results.", "values": {"filled_shells": {"Sc 3d": {"electrons_per_atom": 1.9, "centre_eV": -1.29, "lower_mark_eV": -4.0, "upper_mark_eV": -0.2}, "Bi 6s": {"electrons_per_atom": 1.6, "centre_eV": -11.63, "lower_mark_eV": -12.0, "upper_mark_eV": -10.5}, "Bi 6p": {"electrons_per_atom": 4.0, "centre_eV": -3.26, "lower_mark_eV": -4.7, "upper_mark_eV": -1.9}}, "states_at_the_fermi_level_per_eV_per_atom": 0.85, "mean_states_per_eV_per_atom_in_ranges_from_the_fermi_level": {"−1.5 to 0 eV": 0.74, "−0.3 to 0 eV": 0.86, "0 to 0.3 eV": 0.87, "0 to 1.5 eV": 1.14}, "shares_at_the_fermi_level_percent": {"Sc 3d": 90, "Bi 6p": 2, "the rest": 8}, "states_at_the_fermi_level_per_eV_per_atom_of_its_element": {"Sc 3d": 1.06, "Bi 6s": 0.005, "Bi 6p": 0.068}}, "structure": {"cell": {"a": 4.32, "b": 37.02, "c": 4.313}, "sites": [["Sc", "4c", 0, 0.033, 0.25], ["Sc", "4c", 0, 0.25, 0.25], ["Sc", "4c", 0, 0.4664, 0.25], ["Sc", "4c", 0, 0.6081, 0.25], ["Sc", "4c", 0, 0.8229, 0.25], ["Bi", "4c", 0, 0.6889, 0.25], ["Bi", "4c", 0, 0.9045, 0.25]], "relaxed_in": "r²SCAN", "starting_structure": "a calculated one from the Alexandria database"}, "ground_state": {"method": "r²SCAN", "program": "our DFT code", "energy_above_hull_meV_per_atom": 16, "magnetic_order": "ferrimagnetic", "kind_of_order_is_decided_in_this_method": false}, "notes_on_the_results": {"notes": ["Within 1.5 eV of the Fermi level the density of states, per eV and atom and averaged over about 0.1 eV, is highest (1.46) at the upper end of that range. Within 1.5 eV of the Fermi level it is lowest (0.28) at the lower end of that range.", "The remaining notes are on the crystal's structure and ground state.", "The magnetic order is undecided, since the lowest states are too close to rank with confidence. DFT often gives a metal weak moments that the real one lacks, so this one's may not be real."]}, "run_times": {"this_property": ["Our DFT code, r²SCAN single point with density of states (14 atoms, 8×8×8 k-mesh, 15×15×15 k-mesh for the density of states, spin-polarised): 3.9 min on 16 vCPUs (AMD EPYC)."]}}